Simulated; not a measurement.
{"series": "Loss of a proton from M(V) with 1 × silicate, at a net charge of −1", "what_changes": "the element M", "about": "These values are gathered from the members' own records, and the series may have further members that aren't given here. A pair of members is compared in the methods that have both. The methods disagree on it if two put it in opposite orders, each by more than any stated margin, and it's otherwise too close to tell if one is within that margin. Signs are counted likewise. A percentage is null where the mean size is within the margin. Agreement between methods doesn't show that they're right.", "quantities": [{"quantity": "pKa, with 12 outer waters", "methods_and_checks": ["Single points in def2-TZVPD and SMD water, with any CCSD(T) in a local approximation (DLPNO) and near its basis limit, on B3LYP-D4's structures and vibrations of the lowest forms that a learned potential proposed, at 25 °C. Any CCSD(T) has ωB97M-V's outer waters. All methods share their arrangements, which scatter by about 6 kJ/mol a solute, so small differences between members may be chance. Against 183 pKa values of complexes and oxoacids that were measured, or follow from measured constants, ωB97M-V's values with 12 outer waters were 1.6 powers of ten off on average (26% of their mean size), with a mean error of −0.3. The other methods' average misses were: PBE0-D3(BJ) 2.2, r²SCAN-D4 2.6, CCSD(T) 2.1 (on 81). Between like-charged cases that differ only in the ion or the ligand, the 1548 changes were off by 55% of their measured mean size, and 90% of the 1221 of a power of ten or more had the right sign. Within one oxidation state, the 563 changes were off by 80% of their measured mean size, and 85% of the 362 of a power of ten or more had the right sign. The check of ωB97M-V, whose marks were 2 powers of ten, 50% and 85%, was missed. ", {"for": ["Ta"], "about": "The local approximation can err more for a metal's oxo ions than for other species. On seven such reactions it was within 0.04 eV of canonical CCSD(T) for four, and off by 1.0, 2.2 and 2.3 powers of ten for the rest, the last being for HMnO₄'s pKa with no outer waters, which it puts at −2.0 against the canonical −4.3 (about 50% off)."}], "members": [{"member": "As", "note": "[AsO₂(H₃SiO₄)(OH)]⁻ ⇌ [AsO₃(H₃SiO₄)]²⁻ + H⁺.", "ωB97M-V": 5.9, "PBE0-D3(BJ)": 4.8, "r²SCAN-D4": 4.5, "CCSD(T)": 6.6}, {"member": "Ta", "note": "[TaO(H₃SiO₄)(OH)₃(H₂O)]⁻ ⇌ [TaO(H₂SiO₄)(OH)₃(H₂O)]²⁻ + H⁺.", "ωB97M-V": 9.5, "PBE0-D3(BJ)": 7.8, "r²SCAN-D4": 7.3, "CCSD(T)": 10.7}], "agreement": {"margin": 0.5, "all methods": {"on_each_member's_sign": {"agree": 2, "disagree": 0}, "on_each_pair's_order": {"agree": 1, "disagree": 0}}, "PBE0-D3(BJ) against ωB97M-V": {"on_each_member's_sign": {"agree": 2, "disagree": 0}, "on_each_pair's_order": {"agree": 1, "disagree": 0}, "mean_difference": -1.4, "mean_absolute_difference_as_percent_of_the_mean_size": 18.2, "mean_absolute_difference_in_changes_between_members_as_percent_of_their_mean_size": 16.7}, "r²SCAN-D4 against ωB97M-V": {"on_each_member's_sign": {"agree": 2, "disagree": 0}, "on_each_pair's_order": {"agree": 1, "disagree": 0}, "mean_difference": -1.8, "mean_absolute_difference_as_percent_of_the_mean_size": 23.4, "mean_absolute_difference_in_changes_between_members_as_percent_of_their_mean_size": 22.2}, "CCSD(T) against ωB97M-V": {"on_each_member's_sign": {"agree": 2, "disagree": 0}, "on_each_pair's_order": {"agree": 1, "disagree": 0}, "mean_difference": 0.95, "mean_absolute_difference_as_percent_of_the_mean_size": 12.3, "mean_absolute_difference_in_changes_between_members_as_percent_of_their_mean_size": 13.9}}}, {"quantity": "pKa, with no outer waters", "methods_and_checks": ["Single points in def2-TZVPD and SMD water, with any CCSD(T) in a local approximation (DLPNO) and near its basis limit, on B3LYP-D4's structures and vibrations of the lowest forms that a learned potential proposed, at 25 °C. Each species' form was chosen by ωB97M-V, allowing for outer waters, and so needn't be its lowest without them, or in another method. Against 184 pKa values of complexes and oxoacids that were measured, or follow from measured constants, ωB97M-V's values with no outer waters were 3.7 powers of ten off on average (61% of their mean size), with a mean error of −1.6. The other methods' average misses were: PBE0-D3(BJ) 3.7, r²SCAN-D4 3.6, LC-ωPBE-D3(BJ) 3.8, CCSD(T) 4.3 (on 98). Between like-charged cases that differ only in the ion or the ligand, the 1583 changes were off by 91% of their measured mean size, and 87% of the 1256 of a power of ten or more had the right sign. Within one oxidation state, the 564 changes were off by 118% of their measured mean size, and 85% of the 363 of a power of ten or more had the right sign. The check of ωB97M-V, whose marks were 2 powers of ten, 50% and 85%, was missed. ", {"for": ["Ta"], "about": "The local approximation can err more for a metal's oxo ions than for other species. On seven such reactions it was within 0.04 eV of canonical CCSD(T) for four, and off by 1.0, 2.2 and 2.3 powers of ten for the rest, the last being for HMnO₄'s pKa with no outer waters, which it puts at −2.0 against the canonical −4.3 (about 50% off)."}], "members": [{"member": "As", "note": "[AsO₂(H₃SiO₄)(OH)]⁻ ⇌ [AsO₃(H₃SiO₄)]²⁻ + H⁺.", "ωB97M-V": 10.7, "PBE0-D3(BJ)": 13.4, "r²SCAN-D4": 11.9, "LC-ωPBE-D3(BJ)": 13.5, "CCSD(T)": 13.0}, {"member": "Ta", "note": "[TaO(H₃SiO₄)(OH)₃(H₂O)]⁻ ⇌ [TaO(H₂SiO₄)(OH)₃(H₂O)]²⁻ + H⁺.", "ωB97M-V": 12.5, "PBE0-D3(BJ)": 15.0, "r²SCAN-D4": 13.5, "LC-ωPBE-D3(BJ)": 15.0, "CCSD(T)": 15.4}], "agreement": {"margin": 0.5, "all methods": {"on_each_member's_sign": {"agree": 2, "disagree": 0}, "on_each_pair's_order": {"agree": 1, "disagree": 0}}, "PBE0-D3(BJ) against ωB97M-V": {"on_each_member's_sign": {"agree": 2, "disagree": 0}, "on_each_pair's_order": {"agree": 1, "disagree": 0}, "mean_difference": 2.6, "mean_absolute_difference_as_percent_of_the_mean_size": 22.4, "mean_absolute_difference_in_changes_between_members_as_percent_of_their_mean_size": 11.1}, "r²SCAN-D4 against ωB97M-V": {"on_each_member's_sign": {"agree": 2, "disagree": 0}, "on_each_pair's_order": {"agree": 1, "disagree": 0}, "mean_difference": 1.1, "mean_absolute_difference_as_percent_of_the_mean_size": 9.5, "mean_absolute_difference_in_changes_between_members_as_percent_of_their_mean_size": 11.1}, "LC-ωPBE-D3(BJ) against ωB97M-V": {"on_each_member's_sign": {"agree": 2, "disagree": 0}, "on_each_pair's_order": {"agree": 1, "disagree": 0}, "mean_difference": 2.65, "mean_absolute_difference_as_percent_of_the_mean_size": 22.8, "mean_absolute_difference_in_changes_between_members_as_percent_of_their_mean_size": 16.7}, "CCSD(T) against ωB97M-V": {"on_each_member's_sign": {"agree": 2, "disagree": 0}, "on_each_pair's_order": {"agree": 1, "disagree": 0}, "mean_difference": 2.6, "mean_absolute_difference_as_percent_of_the_mean_size": 22.4, "mean_absolute_difference_in_changes_between_members_as_percent_of_their_mean_size": 33.3}}}]}